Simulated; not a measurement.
{"series": "Guests put into the same voids of amorphous Ta₄N₅, in which only the guest changes", "guest": "Ga", "host": "amorphous Ta₄N₅", "what": "One extra Ga atom, put in turn into each cell's roomiest void and the roomiest that lies 4.5 Å or more from that, and the lowest way that was found out of the place in which it comes to rest. That can be the site of a host atom, which it has pushed away. These are single hops, often uphill or with neighbours moving too, and not a path across the film.", "method": "Plane-wave PAW DFT in our DFT code, in neutral cells at the host's own lattice, with a Gaussian smearing of 0.1 eV and no vibrational terms. r²SCAN relaxed the atoms to about 0.025 eV/Å, and ran climbing-image elastic bands to 0.06, at the one k-point (¼, ¼, ¼) and without the program's default test that a top has only one unstable direction. Its energies are single points with a search for lower electronic states, on a shifted 2×2×2 mesh, with a smooth cutoff centred on 510 eV, and are extrapolated to no smearing. PBEsol and RPBE have the same structures, scaled to the host's volume in that functional, with no relaxation or search of their own, so a very low barrier can come out negative. They start from r²SCAN's state, or for a foreign guest from V to Ni afresh, with a moment on it.", "search": "The learned potential PET-MAD-S 1.6 let the guest fall, up to six times, to any lower state that it found within 2 Å or behind a barrier under 0.3 eV. It then pulled it in up to 16 directions until it rested in a well 2 Å or more away, and relaxed up to six of those paths. r²SCAN ran up to four of the lowest. From r²SCAN's start, another learned potential then made bands to up to 32 points around the guest, and r²SCAN ran up to three of the lowest. Where r²SCAN met a lower start, both searches proposed again from there, for up to six rounds in all. r²SCAN's lowest band from the last start that moves the guest 1.8 Å or more is given, with any that ends in a well preferred. In 3 of the voids a like guest's result pointed to a much lower path or site, so its path, or its whole structure with this guest in its place, was tried too, with more rounds from any lower start. ", "definitions": "The solution energy is the cell's with the guest, less the host's and that of an atom of the guest's element. Where the host relaxed to a lower state once the guest was taken out, that state is the reference (host_settled_by_eV). The barrier is the path's top over its start, and the top over the element is the sum of those two. Any settling of the glass along the path counts in its top and end. Where the guest's resting place includes the chief moves of a still lower state, which the same cell reached once a guest was taken out in another run, that one is the reference (host_settled_in_another_run_by_eV). An element's reference is its crystal, relaxed in each functional: orthorhombic (α) Ga. A rate is (kT/h) exp(−barrier/kT), with that prefactor assumed, for a guest that is already at the start. It ignores the hop back, and so is no rate of diffusion. Neighbours lie within 0.45 Å of the sum of the two covalent radii. Charges and volumes are Bader's, and are null where the program warned of unstable basins at or beside the guest, and for Be, whose charges proved erratic. Moments are Hirshfeld's, and in a host that is otherwise no magnet a small one on the cell alone may be an artefact. atoms_near lists those within 3.6 Å of the guest, by their x, y and z from it in Å. band is at the one k-point, and gives each image's distance of the guest from its start in Å, and its energy in eV. Of the other bands, an unfinished one was usually stopped as too high, so its top is no saddle, and one to no well ends under 0.05 eV below its top. band's_warnings are the program's own codes. estimated_change_at_a_relaxed_volume_eV comes from the pressures and the bulk modulus, and isn't included in any value.", "lab_check": "This missed its check. It rests on three loose measurements of Cu's activation energy, with a mark of 25% on average. The last probably includes the energy of solution, and our mean top over the element is 58% under it. We found no value that we could use for amorphous Ta–N, Ta–Si–N, Ti–Si–N, W–N or a carbide. In 32 scored cases in metallic glasses the same barrier was on average 53% off, and too low in all. So these single hops' barriers and rates shouldn't be taken for those of long-range diffusion. No solution energy was checked.", "known_errors": "Sites differ, so in nitrides and carbides a case's mean solution energy has a standard error of about 0.24 eV (34% of its typical size), and its mean barrier one of 0.23 eV (18%). In other hosts those are 0.16 eV (26%) and 0.18 eV (16%). A missed path leaves a barrier too high, and a missed site leaves a solution energy too high and usually its barrier too low. A settling of the glass that no run exposed counts as binding, and leaves a solution energy too low. The later rounds of the search lowered the first round's top by over 0.1 eV in 161 of 791 voids. In 5% of hops the motion across the top is chiefly the host's, so the barrier of the guest's own step may differ. In 15 cases, a search twice as hard from another seed moved 90 solution energies by a mean of 0.24 eV (31% of their mean size): 22 down and 14 up by over 0.1 eV, and at worst by 2.0. It moved 88 barriers by a mean of 0.29 eV (22% of their mean size): 22 down and 24 up by over 0.1 eV, and at worst by 2.5. It moved those 15 cases' mean barriers by a mean of 0.16 eV (12% of their mean size). Going from the one k-point to the mesh moved 1309 barriers of voids and vacancies by a mean of 0.05 eV (5% of their mean size), and a 3×3×3 mesh then moved 16 voids' barriers by a mean of 0.02 eV (1% of their mean size). VASP's r²SCAN, on the same structures, differed from 23 barriers by a mean of 0.005 eV (0.5% of their mean size). The test of a top's order left 13 voids' barriers unchanged, 12 of them in metallic glasses. Three more, in trial cells of nitrides, gave no comparison, as the repeat found a lower start. No larger cell was tried.", "the_host": {"cells": "3 periodic cells with no surface, chosen from four or five for a low energy and no strong Bragg peak, though so small a cell can be partly ordered or demixed. Learned potentials quenched them from the melt (NEP89, under 1 GPa, at about 600 K/ps), with springs to keep hot anions from pairing. The learned PET-MAD-S 1.6 annealed each briefly and kept whichever of 330 or more local disturbances, swaps of unlike atoms among them, lowered it, and r²SCAN relaxed it to about zero stress. Such a glass can still settle further, and a deposited film can be more porous, less pure or crystalline.", "atoms_in_a_cell": {"N": 65, "Ta": 52}, "in_r²SCAN_without_spin": {"density_g_cm3": 12.26, "one_cell's_rough_bulk_modulus_GPa": 240, "states_at_the_Fermi_level_per_eV_and_atom": 0.22, "mean_Bader_charges_e": {"N": -1.66, "Ta": 2.08}}}, "over_the_voids": {"solution_energy_eV": {"count": 6, "mean": {"PBEsol": 0.76, "RPBE": 1.22}, "r²SCAN's_range": [0.27], "r²SCAN's_standard_error": 0.23, "methods'_agreement_beyond_0.05_eV": {"on_each_member's_sign": {"agree": 6, "disagree": 0}, "on_each_pair's_order": {"agree": 11, "disagree": 1, "too_close_to_tell": 3}}}, "barrier_eV": {"count": 6, "mean": {"PBEsol": 1.23, "RPBE": 1.37}, "r²SCAN's_standard_error": 0.31, "methods'_agreement_beyond_0.05_eV": {"on_each_member's_sign": {"agree": 6, "disagree": 0}, "on_each_pair's_order": {"agree": 12, "disagree": 1, "too_close_to_tell": 2}}}, "top_over_the_element_eV": {"count": 6, "mean": {"r²SCAN": 2.56, "PBEsol": 1.99}, "r²SCAN's_range": [1.88], "r²SCAN's_standard_error": 0.18, "methods'_agreement_beyond_0.05_eV": {"on_each_member's_sign": {"agree": 6, "disagree": 0}, "on_each_pair's_order": {"agree": 12, "disagree": 1, "too_close_to_tell": 2}}}}, "voids": [{"cell": 1, "solution_energy_eV": {"r²SCAN": 1.24, "PBEsol": 1.03, "RPBE": 1.45}, "barrier_eV": {"r²SCAN": 1.65, "PBEsol": 1.23, "RPBE": 1.58}, "top_over_the_element_eV": {"r²SCAN": 2.89, "PBEsol": 2.26, "RPBE": 3.03}, "end_over_start_eV": {"r²SCAN": 1.29, "PBEsol": 1.09, "RPBE": 1.35}, "log10_of_the_hop's_rate_per_s": {"100 °C": {"r²SCAN": -9.3, "PBEsol": -3.7, "RPBE": -8.5, "spread": 5.6}, "400 °C": {"r²SCAN": 0.8, "PBEsol": 3.9, "RPBE": 1.3, "spread": 3.1}}, "in_r²SCAN": {"start's_distance_from_the_void_Å": 2.5, "at_the_start": {"neighbours": {"N": {"count": 3, "shortest_Å": 2.0, "mean_Å": 2.15}, "Ta": {"count": 7, "shortest_Å": 2.57, "mean_Å": 2.85}}, "charge_e": 0.49, "volume_Å³": 13.3, "moment_μB": 0.0}, "host_atoms_displaced_over_1_Å_at_the_start": {}, "rise_in_the_cell's_pressure_on_insertion_GPa": 1.34, "estimated_change_at_a_relaxed_volume_eV": {"solution_energy": -0.03, "barrier": 0.03}, "at_the_top": {"neighbours": {"N": {"count": 4, "shortest_Å": 1.89, "mean_Å": 1.96}, "Ta": {"count": 6, "shortest_Å": 2.73, "mean_Å": 3.04}}, "charge_e": 1.58, "volume_Å³": 9.2, "moment_μB": 0.0}, "moving_most_across_the_top": "Ta, 3.5 Å from the guest", "at_the_end": {"neighbours": {"N": {"count": 4, "shortest_Å": 1.9, "mean_Å": 1.96}, "Ta": {"count": 4, "shortest_Å": 2.83, "mean_Å": 3.11}}, "charge_e": 1.68, "volume_Å³": 8.8, "moment_μB": 0.0}, "jump_Å": 2.27, "neighbours_left_behind": 7, "other_atoms_that_moved_over_1_Å": ["Ta 2.2"], "band": [[0.0, 0.0], [0.4, 0.5], [1.0, 1.36], [1.4, 1.61], [1.4, 1.58], [1.8, 1.44], [2.1, 1.32], [2.2, 1.22], [2.3, 1.34]], "band's_warnings": ["neb_end_point"], "other_bands'_tops_eV": ["1.69", "2.71 (unfinished)", "4.34 (unfinished)", "2.58 (unfinished)"], "moved_with_spin": false, "rise_in_the_cell's_pressure_from_start_to_top_GPa": -1.19}}, {"cell": 1, "solution_energy_eV": {"r²SCAN": 1.56, "PBEsol": 1.08, "RPBE": 1.62}, "barrier_eV": {"PBEsol": 1.13}, "top_over_the_element_eV": {"RPBE": 2.67}, "end_over_start_eV": {"PBEsol": 0.55, "RPBE": 0.46}, "log10_of_the_hop's_rate_per_s": {"100 °C": {"r²SCAN": -1.1, "PBEsol": -2.3, "RPBE": -1.2, "spread": 1.2}, "400 °C": {"r²SCAN": 5.4, "PBEsol": 4.7, "RPBE": 5.4, "spread": 0.7}}, "host_settled_by_eV": {"r²SCAN": 0.03}, "in_r²SCAN": {"start's_distance_from_the_void_Å": 0.2, "at_the_start": {"neighbours": {"N": {"count": 3, "shortest_Å": 2.03, "mean_Å": 2.15}, "Ta": {"count": 6, "shortest_Å": 2.68, "mean_Å": 2.99}}, "charge_e": 0.8, "volume_Å³": 13.4, "moment_μB": 0.0}, "host_atoms_displaced_over_1_Å_at_the_start": {}, "rise_in_the_cell's_pressure_on_insertion_GPa": 1.13, "estimated_change_at_a_relaxed_volume_eV": {"solution_energy": -0.04, "barrier": -0.04}, "at_the_top": {"neighbours": {"N": {"count": 3, "shortest_Å": 1.95, "mean_Å": 2.0}, "Ta": {"count": 6, "shortest_Å": 2.7, "mean_Å": 3.01}}, "charge_e": 0.84, "volume_Å³": 14.0, "moment_μB": 0.0}, "moving_most_across_the_top": "Ta, 3.1 Å from the guest", "at_the_end": {"neighbours": {"N": {"count": 3, "shortest_Å": 1.93, "mean_Å": 1.99}, "Ta": {"count": 6, "shortest_Å": 2.66, "mean_Å": 3.08}}, "charge_e": 0.93, "volume_Å³": 13.8, "moment_μB": 0.0}, "jump_Å": 2.21, "neighbours_left_behind": 5, "other_atoms_that_moved_over_1_Å": ["Ta 1.9", "N 1.0"], "band": [[0.0, 0.0], [0.6, 0.35], [1.1, 0.68], [1.4, 0.56], [1.6, 0.61], [1.7, 0.45], [1.9, 0.65], [2.0, 1.08], [2.2, 0.59], [2.2, 0.53]], "other_bands'_tops_eV": ["1.35 (unfinished)", "1.35 (unfinished)", "1.41 (unfinished)", "1.61 (unfinished)", "2.05 (unfinished)"], "proposed_paths_that_gave_no_band": 1, "moved_with_spin": false, "rise_in_the_cell's_pressure_from_start_to_top_GPa": 0.62}}, {"cell": 2, "solution_energy_eV": {"r²SCAN": 0.57, "PBEsol": 0.05, "RPBE": 0.63}, "barrier_eV": {"r²SCAN": 1.32, "PBEsol": 1.21, "RPBE": 1.33}, "top_over_the_element_eV": {"r²SCAN": 1.88, "PBEsol": 1.26, "RPBE": 1.97}, "end_over_start_eV": {"r²SCAN": 0.87, "PBEsol": 0.75, "RPBE": 1.0}, "log10_of_the_hop's_rate_per_s": {"100 °C": {"r²SCAN": -4.9, "PBEsol": -3.4, "RPBE": -5.1, "spread": 1.7}, "400 °C": {"r²SCAN": 3.3, "PBEsol": 4.1, "RPBE": 3.2, "spread": 0.9}}, "host_settled_in_another_run_by_eV": {"r²SCAN": 0.79}, "in_r²SCAN": {"start's_distance_from_the_void_Å": 0.8, "at_the_start": {"neighbours": {"Ta": {"count": 7, "shortest_Å": 2.58, "mean_Å": 2.86}}, "charge_e": -0.26, "volume_Å³": 17.3, "moment_μB": 0.0}, "host_atoms_displaced_over_1_Å_at_the_start": {"Ta": 1}, "rise_in_the_cell's_pressure_on_insertion_GPa": 1.27, "estimated_change_at_a_relaxed_volume_eV": {"solution_energy": 0.0, "barrier": 0.01}, "at_the_top": {"neighbours": {"N": {"count": 3, "shortest_Å": 1.99, "mean_Å": 2.08}, "Ta": {"count": 6, "shortest_Å": 2.61, "mean_Å": 2.78}}, "charge_e": 0.67, "volume_Å³": 11.9, "moment_μB": 0.0}, "moving_most_across_the_top": "the guest", "at_the_end": {"neighbours": {"N": {"count": 4, "shortest_Å": 2.04, "mean_Å": 2.09}, "Ta": {"count": 6, "shortest_Å": 2.66, "mean_Å": 2.82}}, "charge_e": 0.79, "volume_Å³": 11.3, "moment_μB": 0.0}, "jump_Å": 2.32, "neighbours_left_behind": 3, "other_atoms_that_moved_over_1_Å": ["Ta 1.1"], "band": [[0.0, 0.0], [0.1, 0.53], [0.4, 0.71], [1.0, 1.05], [1.5, 1.17], [2.0, 1.32], [2.3, 0.91]], "other_bands'_tops_eV": ["1.32", "3.51 (unfinished)", "3.53 (unfinished)", "3.74 (unfinished)"], "moved_with_spin": false, "rise_in_the_cell's_pressure_from_start_to_top_GPa": -0.63}}, {"cell": 2, "doubts": ["Some of these results are doubtful; see the notes after them."], "solution_energy_eV": {"PBEsol": 1.16, "RPBE": 1.6}, "barrier_eV": {"PBEsol": 0.63, "RPBE": 0.55}, "top_over_the_element_eV": {"PBEsol": 1.78, "RPBE": 2.16}, "end_over_start_eV": {"PBEsol": 0.54, "RPBE": 0.51}, "log10_of_the_hop's_rate_per_s": {"100 °C": {"r²SCAN": 4.7, "PBEsol": 4.4, "RPBE": 5.4, "spread": 1.0}, "400 °C": {"r²SCAN": 8.6, "PBEsol": 8.5, "RPBE": 9.0, "spread": 0.5}}, "host_settled_in_another_run_by_eV": {"r²SCAN": 0.6}, "in_r²SCAN": {"start's_distance_from_the_void_Å": 0.4, "at_the_start": {"neighbours": {"N": {"count": 2, "shortest_Å": 2.13, "mean_Å": 2.21}, "Ta": {"count": 7, "shortest_Å": 2.57, "mean_Å": 2.77}}, "charge_e": 0.03, "volume_Å³": 15.0, "moment_μB": 0.0}, "host_atoms_displaced_over_1_Å_at_the_start": {"N": 1, "Ta": 1}, "rise_in_the_cell's_pressure_on_insertion_GPa": 2.08, "estimated_change_at_a_relaxed_volume_eV": {"solution_energy": -0.08, "barrier": -0.05}, "at_the_top": {"neighbours": {"N": {"count": 2, "shortest_Å": 2.06, "mean_Å": 2.09}, "Ta": {"count": 7, "shortest_Å": 2.61, "mean_Å": 2.86}}, "charge_e": 0.17, "volume_Å³": 15.6, "moment_μB": 0.0}, "moving_most_across_the_top": "the guest", "at_the_end": {"neighbours": {"N": {"count": 2, "shortest_Å": 2.01, "mean_Å": 2.06}, "Ta": {"count": 8, "shortest_Å": 2.61, "mean_Å": 2.89}}, "charge_e": 0.1, "volume_Å³": 15.9, "moment_μB": 0.0}, "jump_Å": 2.47, "neighbours_left_behind": 5, "other_atoms_that_moved_over_1_Å": [], "band": [[0.0, 0.0], [0.3, 0.14], [0.7, 0.37], [1.3, 0.49], [1.7, 0.62], [2.1, 0.66], [2.5, 0.61]], "other_bands'_tops_eV": ["0.77 (to no well)", "2.80 (unfinished)", "3.42 (unfinished)"], "proposed_paths_that_gave_no_band": 1, "moved_with_spin": false, "rise_in_the_cell's_pressure_from_start_to_top_GPa": 0.57}, "notes_on_the_results": {"doubts": ["The end lies under 0.05 eV below the top, on the band or in the single points, so the guest may fall straight back."]}}, {"cell": 3, "solution_energy_eV": {"r²SCAN": 0.27, "PBEsol": 0.19, "RPBE": 0.46}, "end_over_start_eV": {"PBEsol": 1.9, "RPBE": 2.2}, "log10_of_the_hop's_rate_per_s": {"100 °C": {"r²SCAN": -25.3, "PBEsol": -15.6, "RPBE": -21.8, "spread": 9.7}, "400 °C": {"r²SCAN": -8.0, "PBEsol": -2.6, "RPBE": -6.1, "spread": 5.4}}, "in_r²SCAN": {"start's_distance_from_the_void_Å": 1.6, "at_the_start": {"neighbours": {"Ta": {"count": 7, "shortest_Å": 2.61, "mean_Å": 2.8}}, "charge_e": -0.79, "volume_Å³": 20.2, "moment_μB": 0.0}, "host_atoms_displaced_over_1_Å_at_the_start": {"N": 1}, "rise_in_the_cell's_pressure_on_insertion_GPa": 2.46, "estimated_change_at_a_relaxed_volume_eV": {"solution_energy": -0.11, "barrier": 0.09}, "at_the_top": {"neighbours": {"N": {"count": 3, "shortest_Å": 1.98, "mean_Å": 2.09}, "Ta": {"count": 5, "shortest_Å": 3.12, "mean_Å": 3.2}}, "charge_e": 0.84, "volume_Å³": 15.7, "moment_μB": 0.0}, "moving_most_across_the_top": "Ta, 4.0 Å from the guest", "at_the_end": {"neighbours": {"N": {"count": 4, "shortest_Å": 1.9, "mean_Å": 1.96}, "Ta": {"count": 3, "shortest_Å": 3.01, "mean_Å": 3.16}}, "charge_e": 1.65, "volume_Å³": 10.1, "moment_μB": 0.0}, "jump_Å": 2.19, "neighbours_left_behind": 6, "other_atoms_that_moved_over_1_Å": ["Ta 2.5", "N 1.4"], "band": [[0.0, 0.0], [0.6, 0.82], [1.8, 2.05], [1.8, 2.53], [1.8, 2.89], [1.9, 2.8], [2.2, 2.28]], "other_bands'_tops_eV": ["3.09 (to no well)"], "moved_with_spin": false, "rise_in_the_cell's_pressure_from_start_to_top_GPa": -1.38}}, {"cell": 3, "solution_energy_eV": {"r²SCAN": 1.37, "PBEsol": 1.04, "RPBE": 1.55}, "barrier_eV": {"PBEsol": 1.05, "RPBE": 1.14}, "top_over_the_element_eV": {"r²SCAN": 2.67, "PBEsol": 2.1, "RPBE": 2.69}, "end_over_start_eV": {"PBEsol": 0.41, "RPBE": 0.49}, "log10_of_the_hop's_rate_per_s": {"100 °C": {"r²SCAN": -4.7, "PBEsol": -1.3, "RPBE": -2.5, "spread": 3.4}, "400 °C": {"r²SCAN": 3.4, "PBEsol": 5.3, "RPBE": 4.6, "spread": 1.9}}, "in_r²SCAN": {"start's_distance_from_the_void_Å": 1.5, "at_the_start": {"neighbours": {"N": {"count": 3, "shortest_Å": 1.93, "mean_Å": 2.06}, "Ta": {"count": 5, "shortest_Å": 2.59, "mean_Å": 2.88}}, "charge_e": 0.88, "volume_Å³": 12.9, "moment_μB": 0.0}, "host_atoms_displaced_over_1_Å_at_the_start": {}, "rise_in_the_cell's_pressure_on_insertion_GPa": 1.28, "estimated_change_at_a_relaxed_volume_eV": {"solution_energy": -0.03, "barrier": 0.0}, "at_the_top": {"neighbours": {"N": {"count": 3, "shortest_Å": 1.86, "mean_Å": 1.97}, "Ta": {"count": 4, "shortest_Å": 2.58, "mean_Å": 2.84}}, "charge_e": 1.28, "volume_Å³": 10.0, "moment_μB": 0.0}, "moving_most_across_the_top": "the guest", "at_the_end": {"neighbours": {"N": {"count": 3, "shortest_Å": 2.01, "mean_Å": 2.02}, "Ta": {"count": 7, "shortest_Å": 2.65, "mean_Å": 2.9}}, "charge_e": 0.84, "volume_Å³": 11.0, "moment_μB": 0.0}, "jump_Å": 2.77, "neighbours_left_behind": 5, "other_atoms_that_moved_over_1_Å": [], "band": [[0.0, 0.0], [0.5, 0.3], [1.1, 1.0], [1.7, 1.29], [2.0, 1.33], [2.3, 1.18], [2.6, 0.91], [2.8, 0.74]], "other_bands'_tops_eV": ["1.33", "2.41 (unfinished)", "3.31 (unfinished)"], "moved_with_spin": false, "rise_in_the_cell's_pressure_from_start_to_top_GPa": -0.02}}], "run_times": ["a search for paths on the learned potential PET-MAD-S 1.6 (118 atoms): 7,187 s on 16 vCPUs (Intel Xeon).", "r²SCAN relaxations and elastic bands in our DFT code, for a guest in a void, 22 runs (118 atoms): 16 to 161 s each on one H100.", "searches for saddles and their ends with a learned potential, and not DFT, 9 runs (118 atoms): 49 to 122 s each on one shared H100.", "a search for paths on the learned potential PET-MAD-S 1.6, 6 runs (118 atoms): 1,390 to 2,965 s each on 4 vCPUs (AMD EPYC, Intel Xeon).", "searches for lower electronic states, and single points in r²SCAN, PBEsol and RPBE, in our DFT code, 11 runs (117 to 118 atoms): 43 to 139 s each on one H100.", "r²SCAN relaxation of an element's crystal in our DFT code (4 atoms): 23 s on 8 vCPUs (AMD EPYC).", "PBEsol relaxation of an element's crystal in our DFT code (4 atoms): 18 s on 8 vCPUs (AMD EPYC).", "RPBE relaxation of an element's crystal in our DFT code (4 atoms): 18 s on 8 vCPUs (AMD EPYC).", "searches for lower electronic states, and single points in r²SCAN, PBEsol and RPBE, in our DFT code (117 atoms): 42 s on one H200."]}